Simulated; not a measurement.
{"formula": "Rb2LaNdS4", "space_group": "P2/m", "property": "band gap", "method": {"name": "HSE06, without phonons or spin–orbit coupling", "program": "our DFT code", "known_error": "In our tests on six semiconductors with 4f electrons in the core, HSE06's gap was narrower than the measured one, mostly an edge of absorption, by 0.35 eV on average and by up to 0.6."}, "notes": ["Real 4f levels can lie within the gap, and absorb light below it.", "Coordinates of k are in the reciprocal axes of the conventional cell.", "The remaining notes are on the crystal's structure and ground state.", "Nd is calculated as trivalent, with its 4f electrons held in the core, so their moment and levels are left out. Its PAW file is pslibrary's, regenerated with an added f projector that was set by agreement with VASP."], "values": {"band_gap_eV": 3.28, "gap_type": "indirect, but nearly direct", "valence_top_at": "Γ", "conduction_bottom_at": "zone-boundary point k = (0.5, 0.5, −0.5)", "least_direct_gap_eV": 3.29, "least_direct_gap_at": "Γ"}, "structure": {"cell": {"a": 7.352, "b": 4.244, "c": 8.002, "beta": 107.82}, "sites": [["Rb", "1a", 0, 0, 0], ["Rb", "1e", 0.5, 0.5, 0], ["La", "1f", 0, 0.5, 0.5], ["Nd", "1g", 0.5, 0, 0.5], ["S", "2m", 0.2375, 0, 0.7009], ["S", "2n", 0.2702, 0.5, 0.2999]], "relaxed_in": "r²SCAN+rVV10", "starting_structure": "a calculated one from the Alexandria database"}, "ground_state": {"method": "r²SCAN+rVV10", "program": "our DFT code", "energy_above_hull_meV_per_atom": 1, "band_gap_eV": 2.7, "magnetic_order_without_4f_moments": "none"}, "run_times": {"this_property": ["Our DFT code, HSE06 single point with band energies (8 atoms, 48 k-points, bands at 6 k-points): 73 s on 16 vCPUs (Intel Xeon)."]}}